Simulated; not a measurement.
{"formula": "Zr3O3N2", "space_group": "Cm", "property": "electronic permittivity and Born charges", "method": {"name": "HSE06 perturbation theory, with the ions held, on the structure from r²SCAN", "program": "dft", "known_error": "In our tests of HSE06 on 19 crystals without moments, the electronic permittivity was typically 2% from the measured one, and at worst 35% too low."}, "notes": ["The indices and the reflectance, at normal incidence, hold well below the gap and above the vibrations, and the polarisability is by Clausius and Mossotti's relation. A single permittivity is a mean over directions, and the single index and the reflectance follow from the mean electronic permittivity. The principal indices are listed lowest first, and the birefringence is their spread.", "Tensors have x along a and y in the plane of a and b, and a Born tensor is that of the atom at its site's listed position, with a row for each direction of the field. An element's sites are numbered in the structure's order.", "The structure's stability wasn't tested in HSE06.", "The remaining notes are on the crystal's structure and ground state.", "The gap in r²SCAN is typically 20 to 30% too narrow, by our tests."], "caution": "The crystal's structure or ground state is in some doubt; see the notes after the results.", "values": {"electronic_permittivity": 5.01, "refractive_index": 2.24, "principal_refractive_indices": [2.195, 2.26, 2.262], "birefringence": 0.067, "reflectance_below_the_gap": 0.146, "electronic_polarisability_Å3_per_formula_unit": 15.7, "electronic_permittivity_tensor": [[4.93, 0, -0.14], [0, 5.11, 0], [-0.14, 0, 4.99]], "born_charges_e": [{"site": "Zr1", "mean": 4.78, "tensor": [[4.93, 0, 0.71], [0, 5.17, 0], [0.76, 0, 4.25]]}, {"site": "Zr2", "mean": 4.93, "tensor": [[4.99, 0, -0.15], [0, 5.62, 0], [0.17, 0, 4.18]]}, {"site": "Zr3", "mean": 5.35, "tensor": [[4.76, 0, -0.53], [0, 4.29, 0], [-1.17, 0, 6.99]]}, {"site": "Zr4", "mean": 5.28, "tensor": [[4.1, 0, -0.29], [0, 4.57, 0], [-0.09, 0, 7.16]]}, {"site": "Zr5", "mean": 4.95, "tensor": [[5.02, 0, -0.09], [0, 5.74, 0], [0.4, 0, 4.1]]}, {"site": "Zr6", "mean": 5.0, "tensor": [[6.41, 0, -0.2], [0, 4.51, 0], [-0.54, 0, 4.09]]}, {"site": "O1", "mean": -2.78, "tensor": [[-1.4, 0, 0.04], [0, -3.97, 0], [0.04, 0, -2.96]]}, {"site": "O2", "mean": -2.73, "tensor": [[-2.43, 0, -0.34], [0, -3.77, 0], [-0.09, 0, -2.0]]}, {"site": "O3", "mean": -2.67, "tensor": [[-1.73, 0, -0.36], [0, -3.56, 0], [-0.01, 0, -2.72]]}, {"site": "O4", "mean": -2.7, "tensor": [[-4.11, 0, -0.28], [0, -0.95, 0], [-0.89, 0, -3.02]]}, {"site": "O5", "mean": -2.59, "tensor": [[-3.85, 0, 0.72], [0, -0.87, 0], [1.01, 0, -3.06]]}, {"site": "O6", "mean": -2.7, "tensor": [[-3.97, 0, -0.47], [0, -0.9, 0], [-0.92, 0, -3.24]]}, {"site": "N1", "mean": -3.59, "tensor": [[-2.49, 0, 0.31], [0, -5.1, 0], [0.17, 0, -3.19]]}, {"site": "N2", "mean": -3.51, "tensor": [[-2.31, 0, 0.25], [0, -4.99, 0], [0.16, 0, -3.24]]}, {"site": "N3", "mean": -3.52, "tensor": [[-2.84, 0, 0.08], [0, -4.57, 0], [-0.27, 0, -3.16]]}, {"site": "N4", "mean": -3.5, "tensor": [[-5.09, 0, 0.6], [0, -1.21, 0], [1.29, 0, -4.2]]}]}, "structure": {"cell": {"a": 10.695, "b": 4.01, "c": 10.71, "beta": 90.59}, "sites": [["Zr", "2a", 0, 0, 0], ["Zr", "2a", 0.0063, 0, 0.3839], ["Zr", "2a", 0.045, 0, 0.6924], ["Zr", "2a", 0.6716, 0, 0.193], ["Zr", "2a", 0.7194, 0, 0.5], ["Zr", "2a", 0.7266, 0, 0.8834], ["O", "2a", 0.1098, 0, 0.1952], ["O", "2a", 0.171, 0, 0.8634], ["O", "2a", 0.6166, 0, 0.7005], ["O", "2a", 0.8183, 0, 0.3289], ["O", "2a", 0.8206, 0, 0.0631], ["O", "2a", 0.9075, 0, 0.5561], ["N", "2a", 0.1601, 0, 0.5226], ["N", "2a", 0.565, 0, 0.3633], ["N", "2a", 0.5686, 0, 0.0188], ["N", "2a", 0.9092, 0, 0.8292]], "relaxed_in": "r²SCAN", "starting_structure": "a calculated one from the Materials Project"}, "ground_state": {"method": "r²SCAN", "program": "dft", "energy_above_hull_meV_per_atom": 37, "magnetic_order": "none"}, "notes_on_the_results": {"notes": ["The remaining notes are on the crystal's structure and ground state.", "Another structure of this formula, one from the Materials Project in space group Cm too but with its atoms arranged differently, lies 34 meV per atom below the crystal."]}, "run_times": {"this_property": ["HSE06 single point (16 atoms, 12 k-points): 14 s on 16 vCPUs (AMD EPYC).", "HSE06 DFPT permittivity and Born charges with their ground state (16 atoms, 12 k-points, further k-points of its own for the field's response): 64 s on 16 vCPUs (AMD EPYC).", "Together these used 21 vCPU-minutes."]}}